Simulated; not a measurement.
{"formula": "Sr2P2S6", "space_group": "P2_1/c", "property": "large polarons", "method": {"name": "r²SCAN, by Fröhlich's model and Feynman's solution of it, from the band masses, the Born charges and the vibrations at Γ", "program": "dft", "known_error": "In our tests on six simple semiconductors and halides, the electrons' coupling lay within 20% of the value that follows from measurements in five (listed by Devreese, arXiv:cond-mat/0004497) and was half of it in CuCl (whose measured phonon we took from memory), and holes, edges of d or f bands and compounds of Pb, Bi or Po weren't tested."}, "notes": ["Masses are in electron masses, at the polar phonons' energy from each band edge, and α is the Fröhlich coupling. The model leaves out short-range forces, which can trap a carrier whatever its α.", "Here k is in the reciprocal vectors of the cell that is given.", "The remaining notes are on the crystal's structure and ground state.", "The gap in r²SCAN is typically 20 to 30% too narrow, by our tests."], "structure": {"cell": {"a": 6.717, "b": 7.632, "c": 11.436, "beta": 124.27}, "sites": [["Sr", "4e", 0.2092, 0.1132, 0.2493], ["P", "4e", 0.1285, 0.6071, 0.0655], ["S", "4e", 0.0894, 0.2025, 0.9415], ["S", "4e", 0.2794, 0.688, 0.9633], ["S", "4e", 0.3602, 0.5037, 0.2589]], "relaxed_in": "r²SCAN", "starting_structure": "a calculated one from the Materials Project"}, "values": {"electron_frohlich_coupling": 3.43, "electron_polaron_binding_meV": 94, "electron_polaron_mass_m_e": null, "hole_frohlich_coupling": null, "hole_polaron_binding_meV": null, "hole_polaron_mass_m_e": null, "mean_longitudinal_polar_phonon_meV": 26}, "ground_state": {"method": "r²SCAN", "program": "dft", "energy_above_hull_meV_per_atom": 0, "magnetic_order": "none"}, "notes_on_the_results": {"notes": ["ε∞ is 4.54 and ε₀ is 8.40, and 1/ε∞ − 1/ε₀, as a mean over directions, is 0.101. The longitudinal polar modes that screen most lie between 16 and 75 meV. One mean stands for them only roughly.", "Electrons, at the zone-boundary point k = (0.5, 0, 0): the conductivity mass is 1.3, and α uses ⟨√m⟩² = 2.1. Summed over the polar modes, α is 3.43, and with a mean phonon of 26 meV the length √(ħ/2mω) is 8.4 Å. The polaron is bound by 93.9 meV, and its mass is 4.0. With the band's anisotropy, the coupling adds to the polaron's mass, to first order, as α = 5.00 would in a round band. By direction and band, the masses run from about 0.56 to 7.4 or more, so one mass stands for them only roughly. The band is no ellipsoid, and by a rough estimate its warping could change the polaron's mass by over a fifth. So the polaron's mass counts as no value. Another valley at a point near k = (0, 0.09, 0), 0.14 eV further from the gap, is left out.", "Holes, at the zone-boundary point k = (0.5, 0, 0): the conductivity mass is 1.9, and α uses ⟨√m⟩² = 1.9. Summed over the polar modes, α is 3.27, and with a mean phonon of 26 meV the length √(ħ/2mω) is 8.9 Å. The polaron is bound by 88.8 meV, and its mass is 4.1. None of these numbers for the holes counts as a value, since in r²SCAN another valley, or a flat stretch of the band, lies within 0.05 eV of their edge, and the model leaves that out.", "Each band within 0.12 eV of an edge is calculated out to 0.4 Å⁻¹ from it, and interpolated smoothly between the calculated directions. The conductivity mass is from the carriers' mean squared speed in those bands, by Boltzmann's weights. Their kT is set to two fifths of the phonons' energy, so that a parabolic band's current would be carried at that energy.", "For the coupling and the range of masses, a band is taken as a parabola in each direction, which understates α and the polaron's mass where it flattens further out. Where it doesn't reach the phonons' energy, the parabola is fitted where it comes nearest to that, and is rough. In the coupling, a split-off band counts by its Boltzmann factor at 300 K, or is left out if it's over 0.04 eV away and flat in some direction. A polaron's mass is the conductivity mass times the factor that Feynman's whole solution gives for the ellipsoid that best fits its band."]}, "run_times": {"this_property": ["r²SCAN DFPT Γ-point phonons, permittivity and Born charges with their ground state (20 atoms, 24 k-points, further k-points of its own for the field's response): 48 s on 16 vCPUs (AMD EPYC).", "r²SCAN single point with band energies (20 atoms, 24 k-points, bands at 105 k-points): 21 s on 16 vCPUs (AMD EPYC).", "r²SCAN single point with band energies, 3 runs (20 atoms, 24 k-points): from 13 s (bands at 5 k-points) to 15 s (bands at 10 k-points) on 4 vCPUs (AMD EPYC), summing to 42 s.", "Together these used 21 vCPU-minutes."]}}